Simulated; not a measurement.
{"formula": "Y2NiCu", "space_group": "P2_1/m", "property": "plasma frequency and Fermi velocity", "method": {"name": "r²SCAN", "program": "The DFT code and BoltzTraP2 26.3.1", "known_error": "In our tests on 28 metals, its plasma frequencies missed the measured ones by 13% in the median and were mostly too high, most of all in the magnets Fe and FeSn, at 1.7 and 2.6 times the measured."}, "notes": ["BoltzTraP2 interpolated the bands from 7050 irreducible k-points. The sums over the Fermi surface are at 300 K, without spin–orbit coupling. The plasma frequency is Drude's, unscreened. All electrons are taken to have one mean free path λ, which isn't calculated. Correlations that make electrons heavier are left out."], "structure": {"cell": {"a": 5.424, "b": 4.356, "c": 7.487, "beta": 110.37}, "sites": [["Y", "2e", 0.2192, 0.25, 0.4332], ["Y", "2e", 0.2265, 0.25, 0.9282], ["Ni", "2e", 0.6379, 0.25, 0.284], ["Cu", "2e", 0.6435, 0.25, 0.7854]], "relaxed_in": "r²SCAN", "starting_structure": "a calculated one from the Open Quantum Materials Database"}, "values": {"plasma_frequency_eV": 3.78, "rms_fermi_velocity_1e5_m_per_s": 4.35, "resistivity_times_mean_free_path_1e-16_ohm_m2": 16.0, "lowest_plasma_frequency_eV": 2.93, "highest_plasma_frequency_eV": 4.44, "resistivity_times_mean_free_path_along_best_axis_1e-16_ohm_m2": 11.9, "resistivity_times_mean_free_path_along_worst_axis_1e-16_ohm_m2": 26.2}, "ground_state": {"method": "r²SCAN", "program": "dft", "energy_above_hull_meV_per_atom": 0, "magnetic_order": "none"}, "notes_on_the_results": {"notes": ["The plasma frequency is 4.44 eV along b, 3.80 along c and 2.93 normal to the bc plane, with a root mean square of 3.78. On their own k-mesh, these sums have 0.60 states per eV and atom at the Fermi level.", "The resistivity times λ is 11.9 × 10⁻¹⁶ Ω m² along b, 15.5 at 2° from c and 26.2 at 2° from the normal to the bc plane, with a harmonic mean of 16.0."]}, "run_times": {"this_property": ["r²SCAN single point with band energies, 15 runs (8 atoms, 270 k-points): from 11 s (bands at 352 k-points) to 26 s (bands at 1,175 k-points) on 16 vCPUs (AMD EPYC), summing to 4.8 min.", "BoltzTraP2, band interpolation and Boltzmann transport, 4 runs (8 atoms, 6 bands): from 4 s (140 irreducible k-points) to 33 s (2,553 irreducible k-points) on 4 vCPUs (AMD EPYC), summing to 46 s.", "BoltzTraP2, band interpolation and Boltzmann transport (8 atoms, 6 bands, 7,050 irreducible k-points): 2.4 min on 32 vCPUs (AMD EPYC).", "Together these used 2.6 vCPU-hours."]}}